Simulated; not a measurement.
{"formula": "PtSnS4", "space_group": "C2/m", "property": "dielectric response", "method": {"name": "r²SCAN perturbation theory for the field, and r²SCAN+rVV10 finite displacements for the vibrations, at 0 K", "program": "dft", "known_error": "In our tests against measurements, in r²SCAN, electronic permittivities over 5, in transition metals' compounds, were typically 16% too high (12 crystals), and static ones under 20 in those compounds were 13% off (10, mostly measured at room temperature)."}, "notes": ["In our tests on crystals that have gaps under 1.5 eV and no Pb or Bi, the electronic permittivity was up to 40% off.", "The indices and the reflectance, at normal incidence, hold well below the gap and above the vibrations, and the polarisability is by Clausius and Mossotti's relation. A single permittivity is a mean over directions, and the single index and the reflectance follow from the mean electronic permittivity. The principal indices are listed lowest first, and the birefringence is their spread.", "Tensors have x along a and y in the plane of a and b, and a Born tensor is that of the atom at its site's listed position, with a row for each direction of the field. An element's sites are numbered in the structure's order.", "The listed frequencies are harmonic, at Γ and transverse, with each degenerate set given once. Stability away from Γ wasn't calculated.", "The values leave out spin–orbit coupling.", "The remaining notes are on the crystal's structure and ground state.", "The gap in r²SCAN+rVV10 is typically 20 to 30% too narrow, by our tests."], "structure": {"cell": {"a": 11.412, "b": 3.605, "c": 6.221, "beta": 100.86}, "sites": [["Pt", "2a", 0, 0, 0], ["Sn", "2d", 0, 0.5, 0.5], ["S", "4i", 0.1247, 0, 0.3552], ["S", "4i", 0.3841, 0, 0.1063]], "relaxed_in": "r²SCAN+rVV10", "starting_structure": "a calculated one from the Alexandria database"}, "values": {"static_permittivity": 12.9, "electronic_permittivity": 9.14, "ionic_permittivity": 3.75, "refractive_index": 3.02, "principal_refractive_indices": [2.566, 3.133, 3.318], "birefringence": 0.752, "reflectance_below_the_gap": 0.253, "electronic_polarisability_Å3_per_formula_unit": 21.9, "static_permittivity_tensor": [[7.39, 0, -1.42], [0, 16.7, 0], [-1.42, 0, 14.5]], "electronic_permittivity_tensor": [[6.72, 0, -0.65], [0, 11.0, 0], [-0.65, 0, 9.68]], "born_charges_e": [{"site": "Pt", "mean": 0.85, "tensor": [[-0.39, 0, -0.15], [0, 2.51, 0], [-0.1, 0, 0.43]]}, {"site": "Sn", "mean": 3.91, "tensor": [[1.88, 0, -1.05], [0, 4.59, 0], [-1.46, 0, 5.27]]}, {"site": "S1", "mean": -1.43, "tensor": [[-0.64, 0, 0.29], [0, -1.49, 0], [0.31, 0, -2.15]]}, {"site": "S2", "mean": -0.95, "tensor": [[-0.1, 0, 0.31], [0, -2.06, 0], [0.47, 0, -0.7]]}], "infrared_active_frequencies_cm-1": [106, 110, 172, 259, 267, 289, 303, 331, 337], "permittivity_that_each_adds": [0.13, 1.0, 1.01, 0.46, 0.53, 0.44, 0.08, 0.03, 0.07], "other_optical_frequencies_cm-1": [220, 259, 289, 305, 320, 345], "highest_polar_longitudinal_frequency_cm-1": 343}, "ground_state": {"method": "r²SCAN+rVV10", "program": "dft", "energy_above_hull_meV_per_atom": 3, "magnetic_order": "none"}, "notes_on_the_results": {"notes": ["Light that passes straight through the layers has indices of 3.133 and 3.318, which differ by 0.185.", "For a field straight across the layers the static permittivity is 7.12. Of the 3.75 that the ions add to the mean permittivity, 1.01 comes from the vibration at 172 cm⁻¹ (kinetic energy 60% Sn, 24% Pt and 16% S), 1.00 from that at 110 cm⁻¹ (58% Sn, 29% Pt and 13% S) and 0.53 from that at 267 cm⁻¹ (70% S and 28% Pt). The lowest vibration that adds 0.1 or more is at 106 cm⁻¹ (52% Sn, 32% Pt and 16% S), and adds 0.13. The polar vibrations' mean frequency, weighted by what each adds and taken over inverse squares, is 158 cm⁻¹.", "The lowest optical vibration's kinetic energy is 52% Sn, 32% Pt and 16% S, and the highest one's 100% S.", "The structure's symmetry forbids piezoelectricity."]}, "run_times": {"this_property": ["r²SCAN+rVV10 finite-difference Γ-point phonons with their ground state (6 atoms, 128 k-points): 20 s on 16 vCPUs (AMD EPYC).", "r²SCAN DFPT permittivity and Born charges with their ground state (6 atoms, 128 k-points, further k-points of its own for the field's response): 19 s on 16 vCPUs (AMD EPYC).", "Together these used 10 vCPU-minutes."]}}